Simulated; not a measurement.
{"formula": "Sr6MnIn(BO3)6", "space_group": "P-1", "property": "phonon spectrum", "method": {"name": "harmonic phonons by finite displacements in r²SCAN+U", "program": "The DFT code for the forces and phonopy 4.13 for the interpolation, with our own scripts for the force constants and sums", "known_error": "In our tests of r²SCAN on magnetic insulators, mostly with a U, the highest optical frequency at Γ, without any longitudinal shift, was typically 1% from the measured one and at worst 35% (17 crystals), and the entropy, which lacks the spins' part, up to 22% too low (4)."}, "notes": ["The force constants are from frozen waves at 8 distinct wavevectors, on a superlattice that is at least 15 Å across.", "The LO–TO splitting is from Born charges and ε∞ found by perturbation theory with PBEsol+U, on the crystal as relaxed in PBEsol+U, with a U of 3.9 eV on Mn, so the longitudinal modes and the highest frequency are less sure than the rest.", "The optical frequencies at Γ are without the shift of the longitudinal modes.", "The sums over the modes are given whether or not the crystal survives to each temperature, and leave out anharmonicity, thermal expansion and the spins' part.", "An instability between the calculated wavevectors could be missed, as could a weak one to a uniform strain.", "The Debye temperature is that of a Debye spectrum with the same mean frequency, and can lie far from the usual one, which rests on the sound waves.", "The dispersion's lines are in the reciprocal axes of the conventional cell, and run from Γ up to the wave that doubles the primitive cell. A point with * is interpolated, which is least sure for the lowest branches, and can make a real mode imaginary. At ζ = 0 the longitudinal modes have their shift for that direction. Only the lowest and the highest modes are listed, and … stands for the rest.", "Wavevectors q are in the reciprocal axes of the conventional cell.", "The remaining notes are on the crystal's structure and ground state.", "In our tests on oxides, the gap in r²SCAN with a U missed measured ones by 0.5 eV on average, and was about as often too wide as too narrow.", "r²SCAN+U can choose the wrong magnetic order, or give one to a crystal that really has none.", "With a U, an order of the d orbitals can distort a crystal far more than it really does."], "caution": "Some of these results are doubtful; see the notes after them.", "values": {"has_imaginary_modes": false, "highest_frequency_cm-1": 1361, "optical_frequencies_at_gamma_cm-1": [98, 102, 105, 105, 108, 109, 115, 117, 122, 128, 133, 138, 149, 152, 154, 155, 159, 168, 170, 172, 185, 189, 195, 201, 204, 204, 204, 208, 212, 218, 222, 225, 226, 234, 238, 244, 247, 251, 254, 260, 268, 274, 281, 291, 298, 299, 304, 306, 308, 319, 343, 344, 362, 373, 401, 410, 431, 568, 573, 574, 578, 584, 587, 595, 595, 602, 611, 622, 633, 735, 747, 749, 758, 760, 772, 921, 921, 924, 932, 936, 936, 1149, 1176, 1201, 1201, 1219, 1266, 1295, 1300, 1309, 1312, 1317, 1318], "highest_longitudinal_frequency_at_gamma_cm-1": 1358, "frequencies_at_zone_boundary_cm-1": {"q = (0, 1/2, 0)": [66, 75, 77, 84, 94, 99, 102, 108, 117, 120, 122, 123, 125, 128, 138, 141, 142, 151, 154, 160, 162, 170, 172, 182, 183, 188, 198, 203, 204, 209, 212, 213, 215, 222, 224, 231, 235, 242, 244, 253, 254, 261, 266, 267, 282, 287, 293, 293, 302, 308, 315, 319, 326, 348, 360, 370, 388, 404, 404, 430, 566, 570, 575, 579, 586, 587, 593, 600, 601, 619, 621, 630, 736, 745, 753, 760, 763, 773, 920, 920, 925, 933, 936, 938, 1171, 1175, 1212, 1213, 1229, 1252, 1286, 1307, 1310, 1312, 1346, 1349], "q = (0, 0, 1/2)": [67, 71, 77, 81, 97, 99, 101, 111, 116, 116, 121, 124, 125, 130, 138, 142, 146, 147, 154, 161, 166, 170, 176, 181, 184, 186, 192, 202, 205, 212, 215, 216, 218, 218, 228, 233, 239, 240, 243, 245, 250, 257, 262, 270, 275, 286, 294, 305, 306, 311, 315, 326, 335, 344, 350, 375, 376, 403, 410, 430, 570, 571, 574, 575, 584, 590, 594, 595, 609, 615, 618, 632, 735, 749, 753, 759, 762, 773, 920, 923, 924, 931, 936, 936, 1160, 1186, 1206, 1215, 1239, 1243, 1288, 1295, 1310, 1315, 1340, 1360], "q = (1/2, 0, 0)": [68, 75, 75, 81, 98, 100, 100, 108, 116, 119, 121, 122, 126, 135, 136, 142, 146, 148, 152, 154, 165, 168, 171, 180, 185, 192, 198, 200, 203, 211, 214, 216, 220, 222, 226, 231, 239, 241, 247, 249, 253, 256, 264, 268, 281, 284, 291, 293, 297, 312, 315, 321, 322, 349, 358, 363, 386, 406, 412, 431, 566, 568, 576, 578, 584, 586, 596, 596, 608, 617, 622, 630, 739, 749, 751, 755, 764, 772, 920, 920, 925, 932, 935, 938, 1170, 1180, 1186, 1213, 1266, 1282, 1289, 1294, 1300, 1311, 1327, 1342], "q = (1/2, 1/2, 0)": [71, 79, 84, 88, 94, 98, 102, 108, 111, 114, 119, 123, 125, 136, 138, 140, 146, 146, 148, 155, 167, 172, 177, 177, 181, 182, 191, 193, 199, 203, 218, 219, 225, 227, 236, 238, 240, 245, 246, 252, 254, 263, 268, 275, 281, 281, 288, 292, 299, 300, 310, 316, 333, 348, 358, 367, 373, 397, 424, 431, 564, 572, 578, 582, 587, 589, 594, 594, 601, 616, 625, 626, 736, 752, 753, 755, 767, 773, 919, 920, 925, 935, 935, 940, 1152, 1172, 1190, 1199, 1230, 1273, 1296, 1303, 1311, 1324, 1327, 1346], "q = (1/2, 0, 1/2)": [73, 78, 83, 86, 94, 99, 102, 105, 113, 115, 118, 121, 124, 134, 136, 143, 144, 144, 150, 162, 168, 172, 179, 180, 184, 186, 194, 196, 199, 205, 210, 218, 224, 228, 230, 234, 237, 240, 244, 249, 254, 258, 271, 281, 284, 286, 289, 291, 294, 307, 308, 322, 332, 349, 355, 364, 386, 397, 420, 430, 567, 572, 574, 579, 588, 590, 594, 595, 603, 615, 621, 631, 738, 746, 751, 763, 764, 775, 920, 922, 924, 932, 936, 939, 1156, 1178, 1195, 1203, 1226, 1266, 1288, 1299, 1307, 1320, 1337, 1353], "q = (0, 1/2, 1/2)": [74, 77, 84, 86, 95, 98, 101, 106, 112, 116, 120, 120, 126, 133, 138, 141, 144, 150, 151, 162, 163, 175, 176, 182, 184, 186, 186, 193, 201, 204, 212, 213, 220, 226, 232, 236, 238, 242, 245, 253, 255, 259, 272, 277, 281, 287, 288, 296, 298, 304, 305, 317, 337, 344, 359, 368, 388, 396, 415, 428, 569, 575, 575, 579, 587, 589, 593, 599, 600, 618, 620, 628, 736, 746, 756, 758, 764, 777, 918, 922, 925, 933, 936, 938, 1154, 1176, 1196, 1204, 1218, 1259, 1291, 1299, 1301, 1338, 1339, 1350], "q = (1/2, 1/2, 1/2)": [77, 78, 85, 92, 94, 98, 106, 107, 108, 109, 110, 118, 124, 129, 137, 144, 147, 152, 154, 154, 171, 173, 175, 177, 188, 188, 195, 196, 203, 205, 213, 213, 216, 220, 232, 233, 235, 241, 246, 248, 253, 262, 269, 278, 282, 285, 293, 294, 297, 307, 318, 322, 330, 351, 358, 370, 376, 395, 410, 436, 567, 574, 576, 581, 587, 591, 595, 596, 598, 618, 621, 626, 736, 747, 754, 760, 763, 775, 917, 922, 923, 934, 934, 940, 1165, 1178, 1188, 1217, 1230, 1240, 1289, 1295, 1322, 1324, 1334, 1351]}, "dispersion_cm-1": {"(ζ, 0, 0)": {"ζ = 0": [0, 0, 0, 98, 102, 105, 107, 108, 109, 115, 117, 123, 130, 133, 138, 150, 152, "…", 1301, 1311, 1312, 1318, 1330], "ζ = 1/4*": [37, 42, 75, 92, 98, 100, 104, 106, 108, 115, 121, 124, 126, 132, 138, "…", 1296, 1306, 1310, 1323, 1339], "ζ = 1/2": [68, 75, 75, 81, 98, 100, 100, 108, 116, 119, 121, 122, 126, 135, 136, "…", 1294, 1300, 1311, 1327, 1342]}, "(0, ζ, 0)": {"ζ = 0": [0, 0, 0, 98, 102, 105, 107, 108, 111, 115, 117, 123, 130, 133, 138, 150, 152, "…", 1301, 1312, 1316, 1318, 1353], "ζ = 1/4*": [37, 43, 72, 93, 97, 99, 103, 109, 110, 115, 121, 122, 130, 131, 136, "…", 1304, 1309, 1312, 1335, 1353], "ζ = 1/2": [66, 75, 77, 84, 94, 99, 102, 108, 117, 120, 121, 123, 125, 128, 138, "…", 1307, 1310, 1312, 1346, 1349]}, "(0, 0, ζ)": {"ζ = 0": [0, 0, 0, 98, 102, 105, 106, 108, 110, 117, 118, 123, 130, 133, 138, 150, 152, "…", 1305, 1312, 1316, 1318, 1354], "ζ = 1/4*": [36, 42, 70, 95, 97, 99, 103, 106, 112, 115, 120, 123, 128, 129, 139, "…", 1298, 1308, 1314, 1335, 1357], "ζ = 1/2": [67, 71, 77, 81, 97, 99, 101, 111, 116, 116, 121, 124, 125, 130, 138, "…", 1295, 1310, 1315, 1340, 1360]}}, "density_of_states": {"bin_width_cm-1": 100, "percent_of_modes": [6, 23, 22, 9, 3, 8, 4, 6, 0, 6, 0, 3, 5, 5]}, "mean_frequency_cm-1": 472, "mean_frequency_by_element_cm-1": {"Sr": 138, "Mn": 287, "In": 169, "B": 895, "O": 470}, "debye_temperature_of_the_mean_frequency_K": 906, "widest_gap_cm-1": 209, "branch_groups": [{"branches": 60, "range_cm-1": [0, 436], "kinetic_energy_percent": {"O": 54, "Sr": 30}}, {"branches": 12, "range_cm-1": [564, 634], "kinetic_energy_percent": {"O": 90}}, {"branches": 6, "range_cm-1": [735, 777], "kinetic_energy_percent": {"B": 76, "O": 24}}, {"branches": 6, "range_cm-1": [917, 940], "kinetic_energy_percent": {"O": 98}}, {"branches": 12, "range_cm-1": [1149, 1361], "kinetic_energy_percent": {"B": 73, "O": 27}}], "zero_point_energy_meV_per_atom": 87.8, "vibrational_free_energy_meV_per_atom": {"50 K": 88, "100 K": 86, "200 K": 77, "298 K": 61, "600 K": -19, "1000 K": -177}, "vibrational_entropy_J_per_K_mol_atoms": {"50 K": 1.2, "100 K": 4.8, "200 K": 12.3, "298 K": 18.4, "600 K": 32.0, "1000 K": 43.6}, "isochoric_heat_capacity_J_per_K_mol_atoms": {"50 K": 2.9, "100 K": 7.9, "200 K": 13.7, "298 K": 16.9, "600 K": 21.6, "1000 K": 23.5}, "isochoric_specific_heat_at_298_K_J_per_g_K": 0.516, "mean_on_site_force_constant_N_per_m": {"Sr": 118, "Mn": 329, "In": 259, "B": 612, "O": 300}, "rms_displacement_along_one_axis_at_298_K_Å": {"Sr": 0.083, "Mn": 0.067, "In": 0.069, "B": 0.076, "O": 0.09}, "rms_displacement_along_one_axis_at_0_K_Å": {"Sr": 0.04, "Mn": 0.038, "In": 0.033, "B": 0.052, "O": 0.058}, "rms_displacement_by_axis_at_298_K_Å": {"Sr": {"a": 0.083, "b": 0.083, "c": 0.084}, "Mn": {"a": 0.067, "b": 0.066, "c": 0.073}, "In": {"a": 0.07, "b": 0.07, "c": 0.07}, "B": {"a": 0.077, "b": 0.076, "c": 0.077}, "O": {"a": 0.091, "b": 0.09, "c": 0.093}}}, "structure": {"cell": {"a": 7.573, "b": 7.585, "c": 7.714, "alpha": 104.63, "beta": 105.54, "gamma": 105.32}, "sites": [["Sr", "2i", 0.153, 0.6695, 0.7624], ["Sr", "2i", 0.2328, 0.8482, 0.337], ["Sr", "2i", 0.3344, 0.2384, 0.8448], ["Mn", "1a", 0, 0, 0], ["In", "1h", 0.5, 0.5, 0.5], ["B", "2i", 0.1266, 0.2057, 0.4603], ["B", "2i", 0.2075, 0.4508, 0.1286], ["B", "2i", 0.449, 0.1309, 0.2064], ["O", "2i", 0.0034, 0.9372, 0.7089], ["O", "2i", 0.0625, 0.3142, 0.5825], ["O", "2i", 0.0713, 0.2679, 0.0044], ["O", "2i", 0.2275, 0.5081, 0.3205], ["O", "2i", 0.268, 0.0029, 0.0684], ["O", "2i", 0.2998, 0.5743, 0.0537], ["O", "2i", 0.3255, 0.2291, 0.5123], ["O", "2i", 0.4282, 0.9436, 0.6982], ["O", "2i", 0.4933, 0.6734, 0.7718]], "relaxed_in": "r²SCAN+U (U = 1.7 eV on Mn)", "starting_structure": "a calculated one from the Materials Cloud three-dimensional crystals database, as copied in the data set Massive Atomic Diversity"}, "ground_state": {"method": "r²SCAN+U", "program": "dft", "energy_above_hull_meV_per_atom": 0, "magnetic_order": "ferromagnetic", "kind_of_order_is_decided_in_this_method": false}, "notes_on_the_results": {"notes": ["The zone's boundary is listed only where a wave doubles the cell. The softest mode there has 69% of its kinetic energy on Sr and 20% on O. Sr moves furthest.", "The forces are those of its calculated ferromagnetic order at 0 K.", "Its d or f orbitals are ordered, and how its modes split depends on which of their states the search found.", "The remaining notes are on the crystal's structure and ground state.", "The crystal's relaxation began in space group R-3 with 32 atoms in the primitive cell, and didn't keep that symmetry.", "The magnetic order is undecided, since the lowest states are too close to rank with confidence. The spins lie 7.6 Å or more apart and hardly couple, so they would be paramagnetic at all but the lowest temperatures.", "The gap depends on the order: in r²SCAN+U and on the same k-points, another state, with opposed spins and no net moment, has a gap that is 0.07 eV wider."]}, "run_times": {"this_property": ["r²SCAN+U single point, 448 runs (spin-polarised): from 32 s (32 atoms, 4×4×4 k-mesh) to 5.0 min (64 atoms, 32 k-points) on 16 vCPUs, summing to 11 h.", "PBEsol+U single point, 2 runs (32 atoms, 3×3×3 k-mesh, spin-polarised): 16 to 18 s each on 16 vCPUs (AMD EPYC).", "PBEsol+U search for the lowest filling of the orbitals (32 atoms, 8 k-points, spin-polarised, light settings): 13 s on 4 vCPUs (AMD EPYC).", "PBEsol+U relaxation, 2 runs (32 atoms, spin-polarised): 31 s (3×3×3 k-mesh, 9 steps) and 42 s (120 k-points, 2 steps) on 16 vCPUs (AMD EPYC).", "PBEsol+U single point with band energies, 3 runs (32 atoms, 120 k-points, spin-polarised): from 40 s (bands at 30 k-points) to 66 s (bands at 125 k-points) on 16 vCPUs (AMD EPYC), summing to 2.5 min.", "PBEsol+U DFPT permittivity and Born charges with their ground state (32 atoms, 4×4×4 k-mesh, 4×4×4 k-mesh for the field's response in a reduced basis, spin-polarised): 8.2 min on 16 vCPUs (AMD EPYC).", "phonopy, phonon spectrum and thermal properties from given force constants (32 atoms): 64 s on 4 vCPUs (Intel Xeon).", "phonopy, phonon density of states from given force constants (32 atoms): 20 s on 4 vCPUs (Intel Xeon).", "phonopy, phonon dispersion from given force constants (32 atoms): 2 s on 4 vCPUs (Intel Xeon).", "Together these used 183 vCPU-hours."]}}